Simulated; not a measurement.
{"formula": "MgIn2S4", "space_group": "Fd-3m", "property": "Seebeck coefficient against doping and temperature", "of": {"carriers": "holes"}, "method": {"name": "Boltzmann equation at a constant relaxation time, on r²SCAN's bands with spin–orbit coupling", "program": "The DFT code and BoltzTraP2 26.3.1"}, "notes": ["BoltzTraP2 interpolated the bands from 104 k-points that symmetry leaves distinct, and misses further points near the edges by about 2 meV.", "Each mass is that of one parabolic band with as many holes and the same conductivity or Seebeck coefficient.", "While one sign of carrier conducts, the coefficient depends on how the relaxation time changes with energy, and not on its length. The second set of values has scattering in proportion to the density of states, which in doped crystals missed measurements by more, nearly always falling short, and sometimes had the wrong sign.", "Doping only moves the Fermi level in the static crystal's bands, which is crude at 10²¹ per cm³. Phonon drag and polarons are left out, and whether the crystal can be so doped or so heated isn't calculated.", "The remaining notes are on the crystal's structure and ground state.", "The gap in r²SCAN is typically 20 to 30% too narrow, by our tests."], "caution": "Some of these results are doubtful; see the notes after them.", "structure": {"origin_choice": 2, "cell": {"a": 10.8}, "sites": [["Mg", "8a", 0.125, 0.125, 0.125], ["In", "16d", 0.5, 0.5, 0.5], ["S", "32e", 0.257, 0.257, 0.257]], "relaxed_in": "r²SCAN", "starting_structure": "a calculated one from the Materials Project"}, "values": {"net_doping_per_cm3": [1e+18, 1e+19, 1e+20, 1e+21], "seebeck_coefficient_microvolt_per_K": {"300 K": [760, 563, 369, 189], "600 K": [834, 636, 437, 240], "900 K": [860, 662, 463, 264]}, "seebeck_coefficient_with_scattering_by_density_of_states_microvolt_per_K": {"300 K": [608, 410, 223, 101], "600 K": [780, 582, 386, 214], "900 K": [843, 645, 447, 257]}, "conductivity_over_relaxation_time_1e18_per_ohm_m_s": {"300 K": [0.014, 0.14, 1.3, 12], "600 K": [0.011, 0.11, 1.1, 10], "900 K": [0.0095, 0.095, 0.94, 9.2]}, "fermi_level_below_the_valence_band_top_eV": {"300 K": [-0.14, -0.09, -0.02, 0.04], "600 K": [-0.37, -0.25, -0.13, 0.0], "900 K": [-0.61, -0.43, -0.25, -0.06]}, "conductivity_mass_in_electron_masses": {"300 K": [2.0, 2.0, 2.1, 2.4], "600 K": [2.7, 2.7, 2.7, 2.8], "900 K": [3.0, 3.0, 3.0, 3.1]}, "seebeck_mass_in_electron_masses": {"300 K": [7.9, 7.9, 8.1, 8.7], "600 K": [7.0, 7.0, 7.0, 6.7], "900 K": [5.7, 5.7, 5.7, 5.5]}, "highest_power_factor_over_relaxation_time_1e10_W_per_m_K2_s": {"300 K": 43, "600 K": 58, "900 K": 64}, "doping_at_that_power_factor_per_cm3": {"300 K": 1e+21, "600 K": 1e+21, "900 K": 1e+21}, "seebeck_coefficient_at_that_power_factor_microvolt_per_K": {"300 K": 189, "600 K": 240, "900 K": 264}, "gap_of_these_bands_eV": 2.19}, "ground_state": {"method": "r²SCAN", "program": "dft", "energy_above_hull_meV_per_atom": 0, "magnetic_order": "none"}, "notes_on_the_results": {"notes": ["The bands have a gap of 2.19 eV, against a gap of 2.20 eV without spin–orbit coupling.", "Within 0.3 eV of their top, the valence bands have maxima at Γ (one valley, shared by 2 bands), at Γ (one valley, 0.04 eV lower) and at Γ (one valley, shared by 2 bands, 0.17 eV lower).", "The highest power factor is sought among the dopings of 10¹⁷ to 10²¹ per cm³ that give the coefficient the carriers' own sign, and leave the Fermi level within 0.5 eV of the gap. At 300, 600 and 900 K it is still rising at one of those limits.", "The remaining notes are on the crystal's structure and ground state.", "Only estimates put some other structures of this formula higher, so one may still be lower. They rest partly on a stored DFT result in the DFT code's r²SCAN+rVV10, shifted by a fit to the scale of the DFT code's r²SCAN, and partly on a structure that a learned potential relaxed, and DFT didn't."], "on_the_method": {"known_error": "In our only tests with gaps over 1 eV in r²SCAN, on three oxides and TiCoSb, whose gaps reach 2.2 eV, it fell short of all 14 measured coefficients, typically by a third."}}, "run_times": {"this_property": ["r²SCAN+SOC single point with band energies, 3 runs (14 atoms, 3×3×3 k-mesh): from 10 s (bands at 10 k-points) to 30 s (bands at 65 k-points) on 16 vCPUs (AMD EPYC), summing to 59 s.", "BoltzTraP2, band interpolation and Boltzmann transport (14 atoms, 15 bands, 104 irreducible k-points): 4 s on 4 vCPUs (Intel Xeon).", "BoltzTraP2, band interpolation and search for valleys (14 atoms, 15 bands, 104 irreducible k-points): 2 s on 4 vCPUs (Intel Xeon).", "Together these used 16 vCPU-minutes."]}}